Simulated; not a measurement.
{"formula": "V6FeAl", "space_group": "Pm-3", "property": "plasma frequency and Fermi velocity", "method": {"name": "r²SCAN", "program": "The DFT code and BoltzTraP2 26.3.1", "known_error": "In our tests on 28 metals, its plasma frequencies missed the measured ones by 13% in the median and were mostly too high, most of all in the magnets Fe and FeSn, at 1.7 and 2.6 times the measured."}, "notes": ["BoltzTraP2 interpolated the bands from 295 irreducible k-points. The sums over the Fermi surface are at 300 K, without spin–orbit coupling. The plasma frequency is Drude's, unscreened. All electrons are taken to have one mean free path λ, which isn't calculated. Correlations that make electrons heavier are left out.", "These are the figures of the magnetic order that is given, and can change much with that order.", "The remaining notes are on the crystal's structure and ground state.", "r²SCAN puts the magnetic metals Cr, Fe and Co too low in energy beside many of their compounds, so one that has been made can seem unstable, most of all where that element is among its competing phases.", "r²SCAN can give a metal moments that are too large, or that the real one lacks, and can choose the wrong order."], "structure": {"cell": {"a": 4.71}, "sites": [["V", "6f", 0.2426, 0, 0.5], ["Fe", "1a", 0, 0, 0], ["Al", "1b", 0.5, 0.5, 0.5]], "relaxed_in": "r²SCAN", "starting_structure": "a calculated one from the Open Quantum Materials Database"}, "values": {"plasma_frequency_eV": 2.87, "rms_fermi_velocity_1e5_m_per_s": 2.63, "resistivity_times_mean_free_path_1e-16_ohm_m2": 16.9, "spin_polarisation_of_current_percent": -26}, "ground_state": {"method": "r²SCAN", "program": "dft", "energy_above_hull_meV_per_atom": 49, "magnetic_order": "ferrimagnetic"}, "notes_on_the_results": {"notes": ["The mean plasma frequency is 1.75 eV for the majority spin and 2.28 eV for the minority spin, which add in squares. In these sums the two spins have 0.27 and 0.32 states per eV and atom, with root-mean-square velocities of 2.37 and 2.84 × 10⁵ m/s. With one relaxation time, the current's spin polarisation is 26%, in favour of the minority spin."]}, "run_times": {"this_property": ["r²SCAN single point with band energies (8 atoms, 864 k-points, bands at 48 k-points, spin-polarised): 20 s on 4 vCPUs (AMD EPYC).", "r²SCAN single point with band energies, 4 runs (8 atoms, 864 k-points, spin-polarised): from 13 s (bands at 121 k-points) to 19 s (bands at 320 k-points) on 16 vCPUs (AMD EPYC), summing to 67 s.", "BoltzTraP2, band interpolation and Boltzmann transport, 3 runs (8 atoms, 15 bands): from 6 s (48 irreducible k-points) to 8 s (295 irreducible k-points) on 4 vCPUs (AMD EPYC), summing to 21 s.", "Together these used 21 vCPU-minutes."]}}